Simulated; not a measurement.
{"formula": "C10H12Cl4CoN2", "space_group": "P-1", "property": "magnetic ground state among collinear orders", "method": {"name": "r²SCAN+rVV10", "program": "dft", "known_error": "On insulators without a U in our tests, it told rightly whether a magnet has a net moment or is an antiferromagnet in 124 of 135, missed measured ordered moments by 0.4 μB on average, and gave an order to 9 of 22 that really have none. Its competing phases and elements may have used any of our builds. Put on one zero, their energies agreed within 0.13 meV per atom in nine of ten, but about one magnetic run in fifty ended in another state."}, "notes": ["The moments are spins alone, and a site's is that within a sphere whose radius is about 0.4 of its atom's shortest bond.", "A label such as Cl1 counts that element's sites, in the structure's order.", "This is the lowest state found from 17 collinear starts.", "Without a U, the gap in r²SCAN+rVV10 of a compound with moments on an open d shell can be several times too narrow."], "caution": "Some of these results are doubtful; see the notes after them.", "values": {"magnetic_order": "ferromagnetic", "kind_of_order_is_decided_in_this_method": false, "net_moment_μB_per_formula_unit": 3.0, "magnetisation_T": 0.099, "site_moments_μB": {"Co": 2.49, "Cl1": 0.06, "Cl2": 0.06, "Cl3": 0.06, "Cl4": 0.06}}, "structure": {"cell": {"a": 7.504, "b": 7.89, "c": 12.146, "alpha": 89.58, "beta": 83.06, "gamma": 80.08}, "sites": [["N", "2i", 0.2047, 0.3372, 0.411], ["N", "2i", 0.2483, 0.7384, 0.9251], ["H", "2i", 0.0283, 0.5795, 0.663], ["H", "2i", 0.0734, 0.8911, 0.3727], ["H", "2i", 0.0925, 0.548, 0.924], ["H", "2i", 0.127, 0.9477, 0.1863], ["H", "2i", 0.1658, 0.2519, 0.1478], ["H", "2i", 0.1636, 0.1462, 0.8474], ["H", "2i", 0.2206, 0.7288, 0.5233], ["H", "2i", 0.2637, 0.0997, 0.6346], ["H", "2i", 0.2803, 0.3999, 0.3533], ["H", "2i", 0.3489, 0.6547, 0.9574], ["H", "2i", 0.4052, 0.9294, 0.9217], ["H", "2i", 0.4335, 0.2554, 0.4884], ["Co", "2i", 0.445, 0.6755, 0.2199], ["C", "2i", 0.0077, 0.1733, 0.5662], ["C", "2i", 0.0189, 0.0377, 0.1557], ["C", "2i", 0.026, 0.3454, 0.4041], ["C", "2i", 0.0421, 0.2064, 0.1343], ["C", "2i", 0.0765, 0.737, 0.5182], ["C", "2i", 0.096, 0.6819, 0.9064], ["C", "2i", 0.1422, 0.0155, 0.8627], ["C", "2i", 0.1925, 0.1674, 0.5706], ["C", "2i", 0.2763, 0.8993, 0.904], ["C", "2i", 0.2899, 0.2517, 0.4909], ["Cl", "2i", 0.1721, 0.6013, 0.1987], ["Cl", "2i", 0.3951, 0.3183, 0.9496], ["Cl", "2i", 0.4084, 0.9376, 0.3004], ["Cl", "2i", 0.417, 0.5318, 0.6744]], "relaxed_in": "r²SCAN+rVV10", "starting_structure": "a measured one from the Crystallography Open Database"}, "ground_state": {"method": "r²SCAN+rVV10", "program": "dft", "energy_above_hull_meV_per_atom": 171}, "notes_on_the_results": {"notes": ["The lowest orders that were compared lie within 1 meV per magnetic atom of each other, so in this method the crystal would order only below about 10 K, if at all, unless other pairs of spins couple more strongly.", "The magnetic order is undecided, since the lowest states are too close to rank with confidence. One of them has opposed spins and no net moment, and the values are for another."]}}